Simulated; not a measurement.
{"formula": "AgCrHfS4", "space_group": "Cm", "property": "electric field gradients and quadrupole couplings", "method": {"name": "r²SCAN", "program": "dft", "known_error": "In our tests on 74 crystals, none a known magnet or with a U, 83 quadrupole couplings lay typically 10% from the measured ones, but small ones can be far off, and in four salts with nearly degenerate d orbitals Fe's Mössbauer splittings were mostly 1.6 to 3 times too large."}, "notes": ["The gradients are for atoms at rest. Vzz is the tensor's principal value of largest size. A coupling is the size of eQVzz/h, for the isotope's tabulated quadrupole moment Q (Stone, IAEA, INDC(NDS)-0833, 2021). A site's number counts its element's sites in the structure's order.", "Spin–orbit coupling is left out, which can move the gradients at and beside Hf. In our tests it moved some heavy elements' by next to nothing, and Bi's in Bi₂Se₃ by over half.", "The gradients are those of the magnetic state, whose order, uneven filling of the orbitals or slight distortion can give a site a gradient or an asymmetry that the structure's symmetry forbids. Where it makes a site's atoms differ, the largest is given. An NQR line leaves out the hyperfine field of that order, which would split it.", "The remaining notes are on the crystal's structure and ground state.", "r²SCAN can choose the wrong magnetic order, or give one to a crystal that really has none."], "caution": "Some of these results are doubtful; see the notes after them.", "values": {"sites": {"Ag": {"Vzz_1e21_V_per_m2": -4.66, "asymmetry": 0.21}, "Cr": {"Vzz_1e21_V_per_m2": 1.14, "asymmetry": 0.35, "isotope": "53Cr", "quadrupole_coupling_size_MHz": 4.12, "highest_NQR_line_MHz": 2.1}, "Hf": {"Vzz_1e21_V_per_m2": -3.07, "asymmetry": 0.73, "isotope": "177Hf", "quadrupole_coupling_size_MHz": 251, "highest_NQR_line_MHz": 50.6}, "S1": {"Vzz_1e21_V_per_m2": 3.93, "asymmetry": 0.8, "Vzz_axis": "at 15° to its shortest bond (to Cr)", "isotope": "33S", "quadrupole_coupling_size_MHz": 6.6, "highest_NQR_line_MHz": 3.64}, "S2": {"Vzz_1e21_V_per_m2": 4.4, "asymmetry": 0.37, "Vzz_axis": "towards a neighbouring Cr", "isotope": "33S", "quadrupole_coupling_size_MHz": 7.38, "highest_NQR_line_MHz": 3.78}, "S3": {"Vzz_1e21_V_per_m2": -4.06, "asymmetry": 0.73, "Vzz_axis": "at 75° to its shortest bond (to Cr)", "isotope": "33S", "quadrupole_coupling_size_MHz": 6.81, "highest_NQR_line_MHz": 3.7}, "S4": {"Vzz_1e21_V_per_m2": -6.76, "asymmetry": 0.38, "Vzz_axis": "towards a neighbouring Hf", "isotope": "33S", "quadrupole_coupling_size_MHz": 11.3, "highest_NQR_line_MHz": 5.8}}}, "structure": {"cell": {"a": 14.418, "b": 3.602, "c": 6.129, "beta": 116.98}, "sites": [["Ag", "2a", 0, 0, 0], ["Cr", "2a", 0.2532, 0, 0.2894], ["Hf", "2a", 0.7467, 0, 0.767], ["S", "2a", 0.135, 0, 0.4822], ["S", "2a", 0.358, 0, 0.0694], ["S", "2a", 0.6464, 0, 0.0186], ["S", "2a", 0.8591, 0, 0.5501]], "relaxed_in": "r²SCAN", "starting_structure": "a calculated one from the Materials Project"}, "ground_state": {"method": "r²SCAN", "program": "dft", "energy_above_hull_meV_per_atom": 27, "magnetic_order": "antiferromagnetic"}, "notes_on_the_results": {"notes": ["By Löwdin's projections, S2's p orbital along the axis of Vzz holds 1.53 electrons, and the two across it 1.59 each on average; S3's p orbital along the axis of Vzz holds 1.63 electrons, and the two across it 1.58 each on average; S4's p orbital along the axis of Vzz holds 1.66 electrons, and the two across it 1.53 each on average. These counts move charge from anions to cations, so they compare only between sites with like neighbours, and to about 0.03 electron. In our tests an imbalance of under 0.2 electron followed the gradient poorly.", "Where the asymmetry is near 1, Vzz's sign and axis say little.", "The remaining notes are on the crystal's structure and ground state.", "Another structure of this formula, one from the Materials Project in space group Imma, lies 23 meV per atom below the crystal.", "Without a U, the gap in r²SCAN of a compound with moments on an open d shell can be several times too narrow."]}, "run_times": {"this_property": ["r²SCAN single point with electric field gradients (14 atoms, 144 k-points, spin-polarised): 23 s on 16 vCPUs (AMD EPYC).", "r²SCAN single point (14 atoms, 144 k-points, spin-polarised): 28 s on 16 vCPUs (AMD EPYC).", "Together these used 14 vCPU-minutes."]}}